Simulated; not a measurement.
{"formula": "MgCuBi", "space_group": "P6_3mc", "property": "plasma frequency and Fermi velocity", "method": {"name": "r²SCAN", "program": "The DFT code and BoltzTraP2 26.3.1", "known_error": "In our tests on 28 metals, its plasma frequencies missed the measured ones by 13% in the median and were mostly too high, most of all in the magnets Fe and FeSn, at 1.7 and 2.6 times the measured."}, "notes": ["BoltzTraP2 interpolated the bands from 336 irreducible k-points. The sums over the Fermi surface are at 300 K, without spin–orbit coupling. The plasma frequency is Drude's, unscreened. All electrons are taken to have one mean free path λ, which isn't calculated. Correlations that make electrons heavier are left out."], "caution": "The crystal's structure or ground state is in some doubt; see the notes after the results.", "values": {"plasma_frequency_eV": 2.94, "rms_fermi_velocity_1e5_m_per_s": 6.31, "resistivity_times_mean_free_path_1e-16_ohm_m2": 36.8, "lowest_plasma_frequency_eV": 2.89, "highest_plasma_frequency_eV": 3.03, "resistivity_times_mean_free_path_along_best_axis_1e-16_ohm_m2": 35.0, "resistivity_times_mean_free_path_along_worst_axis_1e-16_ohm_m2": 37.7}, "structure": {"cell": {"a": 4.447, "c": 7.482}, "sites": [["Mg", "2a", 0, 0, 0], ["Cu", "2b", "1/3", "2/3", 0.1183], ["Bi", "2b", "1/3", "2/3", 0.7525]], "relaxed_in": "r²SCAN", "starting_structure": "a calculated one from the Open Quantum Materials Database"}, "ground_state": {"method": "r²SCAN", "program": "dft", "energy_above_hull_meV_per_atom": 108, "magnetic_order": "none"}, "notes_on_the_results": {"notes": ["The plasma frequency is 2.89 eV in the ab plane and 3.03 along c, with a root mean square of 2.94. On their own k-mesh, these sums have 0.18 states per eV and atom at the Fermi level.", "The resistivity times λ is 37.7 × 10⁻¹⁶ Ω m² in the ab plane and 35.0 along c, with a harmonic mean of 36.8.", "The remaining notes are on the crystal's structure and ground state.", "Another structure of this formula, one from the Materials Project in space group F-43m, lies 79 meV per atom below the crystal."]}, "run_times": {"this_property": ["r²SCAN single point with band energies, 2 runs (6 atoms, 486 k-points): 13 s (bands at 64 k-points) and 19 s (bands at 135 k-points) on 4 vCPUs (AMD EPYC).", "r²SCAN single point with band energies, 3 runs (6 atoms, 486 k-points): from 7 s (bands at 336 k-points) to 18 s (bands at 320 k-points) on 16 vCPUs, summing to 41 s.", "BoltzTraP2, band interpolation and Boltzmann transport, 3 runs (6 atoms, 6 bands): from 7 s (64 irreducible k-points) to 7 s (336 irreducible k-points) on 4 vCPUs (Intel Xeon), summing to 21 s.", "Together these used 14 vCPU-minutes."]}}